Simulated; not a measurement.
{"material": "amorphous Si₅₉P₂₄Sr₁₇ oxide", "family": "silicate glasses and oxynitrides", "design": {"base": "Si", "second": "P", "second_percent": 24, "third": "Sr", "third_percent": 17, "fourth": null, "fourth_percent": 0, "nitrogen": 0}, "nominal_atomic_percent": {"O": 66.1, "P": 8.14, "Si": 20.0, "Sr": 5.76}, "method": "One cell of this glass, which learned potentials quenched from the melt and DFT then relaxed. One cell's values scatter about the glass's. Springs kept the hot anions from pairing. So fast a quench leaves more disorder than a real glass has, and the composition may really crystallise or unmix. VASP then calculated the cells in r²SCAN+rVV10 at one k-point, without spin. A cell counts as relaxed if no force is over 0.15 eV/Å. A learned potential proposes how the ions follow a strain or a field, and directions in which it slides are pinned. That can leave one cell's modulus a fifth too high. The moduli are Voigt's averages, an upper bound. Neighbours are counted within 1.32 times the cation's usual distance to its three nearest anions, and their means are over the cations. The mean bond length averages each kind of bond's median. The formation energy is from the elements' crystals and molecules, whose runs had their own cutoff and k-meshes, with no correction. The electrons' responses are plain r²SCAN's. The spectrum is of independent electrons on a finer mesh, with the empty bands raised by HSE06's shift. Tauc's line is fitted where α is 30,000 to 200,000 per cm, and no gap is given where it ends well below the cells' lowest transitions. The index is at 633 nm, from ε∞ in a finite field, with that spectrum's dispersion.", "check_against_measurements": {"summary": "Against measurements on dense films and bulk glasses of oxides and oxynitrides, this method's mean error, and its root-mean-square error in a change, were: density 1% low and 5% (45 cases); Young's modulus 18% low and 21% (29 cases); index 1% high and 3% (34 cases); dielectric constant κ 3% low and 37% (76 cases); Tauc gap 13% low and 23% (31 cases, and 1 with no value). Over amorphous materials of all sorts, they were 1% high and 2% for 50 bond lengths, and 1% high and 13% for 53 coordination numbers. No formation energy or thermal conductivity was compared.", "properties": {"density": {"bar": "met", "least_change_taken_as_resolved": "12%"}, "Young's modulus": {"bar": "missed, with an error in a change of 21% (23% among films), against a bar of 11% and 64% for predicting no change", "least_change_taken_as_resolved": "26%"}, "refractive index": {"bar": "missed, with an error in a change of 4.1% among films, against a bar of 3.5% and 19% for predicting no change", "least_change_taken_as_resolved": "7%"}, "dielectric constant κ": {"bar": "missed, with an error in a change of 37% (45% among films), against a bar of 15% and 90% for predicting no change", "least_change_taken_as_resolved": "57%"}, "Tauc gap": {"bar": "missed, with an error in a change of 23%, against a bar of 9% and 39% for predicting no change", "least_change_taken_as_resolved": "26%"}, "mean bond length": {"bar": "missed, with an error in a change of 2.7% among films, against a bar of 2% and 22% for predicting no change", "least_change_taken_as_resolved": "4%"}, "mean coordination number": {"bar": "missed, with an error in a change of 13% (15% among films), against a bar of 10% and 69% for predicting no change", "least_change_taken_as_resolved": "17%"}}}, "atoms_in_the_cell": {"O": 66, "P": 8, "Si": 20, "Sr": 6}, "density_g_per_cm3": 2.728, "youngs_modulus_gpa": 55.335, "mean_coordination": 4.529, "mean_bond_length_angstrom": 1.861, "formation_energy_ev_per_atom": -2.885, "bulk_modulus_gpa": 34.605, "shear_modulus_gpa": 22.43, "failures": [], "structure_from_the_learned_potential": {"cubic_cell_side_angstrom": 11.343, "positions_angstrom": {"O": [[8.266, 7.171, 4.242], [10.706, 9.68, 2.959], [10.89, 7.332, 8.295], [9.834, 11.247, 5.996], [9.947, 8.758, 5.671], [1.866, 9.164, 3.259], [1.567, 0.315, 5.179], [3.246, 2.976, 1.439], [8.331, 1.882, 5.328], [2.585, 10.969, 10.2], [10.023, 7.76, 10.615], [2.034, 0.899, 1.045], [1.816, 2.001, 3.319], [7.562, 9.808, 6.287], [8.431, 10.336, 3.909], [4.013, 5.26, 1.608], [1.803, 5.624, 2.717], [8.545, 6.761, 8.697], [4.538, 0.865, 0.108], [8.578, 3.49, 1.684], [4.056, 6.73, 3.749], [4.527, 9.245, 3.4], [1.149, 9.97, 8.459], [6.334, 2.956, 4.077], [10.954, 5.058, 9.733], [2.279, 4.545, 11.064], [6.718, 11.224, 10.754], [10.706, 4.5, 7.055], [5.604, 6.3, 9.681], [5.899, 8.47, 7.89], [3.314, 10.033, 1.218], [7.28, 4.478, 10.934], [1.194, 7.176, 10.263], [4.684, 3.513, 6.571], [9.383, 1.793, 7.843], [7.352, 4.042, 6.373], [1.678, 5.724, 8.127], [8.692, 4.335, 4.171], [6.632, 2.128, 0.534], [1.872, 7.535, 6.361], [8.529, 8.453, 2.049], [3.376, 0.112, 3.44], [4.717, 4.056, 10.947], [0.293, 4.782, 4.725], [6.066, 0.102, 1.928], [6.172, 3.92, 8.701], [0.659, 2.959, 1.392], [9.047, 2.535, 10.629], [10.5, 5.188, 2.434], [1.824, 3.362, 6.258], [10.875, 2.309, 5.629], [3.475, 4.19, 4.103], [0.44, 7.887, 1.332], [0.118, 7.24, 3.794], [0.519, 9.711, 10.886], [9.116, 10.921, 1.209], [6.304, 7.546, 2.737], [0.281, 0.586, 9.86], [5.844, 5.935, 7.113], [9.272, 9.252, 8.769], [5.778, 8.054, 5.342], [8.068, 5.99, 2.06], [5.069, 10.502, 6.109], [3.567, 1.951, 5.09], [3.213, 5.431, 6.208], [3.698, 7.095, 8.041]], "P": [[7.843, 7.323, 2.839], [1.871, 2.244, 1.79], [2.597, 6.484, 7.109], [9.548, 7.824, 9.071], [1.086, 10.664, 9.755], [6.099, 0.629, 0.534], [2.565, 1.054, 4.411], [3.489, 4.292, 0.51]], "Si": [[9.157, 9.996, 2.453], [9.617, 1.494, 6.306], [5.936, 4.329, 7.121], [3.212, 11.339, 0.291], [7.616, 3.287, 4.888], [3.319, 3.728, 5.679], [3.347, 5.444, 3.135], [5.18, 7.867, 3.888], [6.012, 9.3, 6.443], [7.929, 3.089, 0.266], [3.221, 9.923, 2.827], [5.941, 4.761, 10.082], [8.948, 9.962, 5.468], [0.214, 8.119, 11.113], [5.327, 7.01, 8.203], [0.242, 3.72, 5.991], [0.425, 8.509, 2.82], [0.351, 5.666, 3.405], [8.968, 4.717, 2.616], [0.488, 6.211, 9.134]], "Sr": [[9.56, 6.479, 6.082], [8.932, 4.058, 8.628], [6.073, 0.555, 4.34], [9.036, 0.007, 10.09], [0.244, 2.947, 10.382], [0.738, 9.652, 6.202]]}}, "structure_relaxed_by_dft": {"cubic_cell_side_angstrom": 11.333, "positions_angstrom": {"O": [[8.274, 7.144, 4.238], [10.699, 9.698, 2.967], [10.887, 7.298, 8.295], [9.826, 11.244, 5.965], [9.903, 8.757, 5.68], [1.864, 9.15, 3.272], [1.577, 0.317, 5.205], [3.248, 2.98, 1.462], [8.309, 1.883, 5.31], [2.569, 10.999, 10.195], [10.02, 7.75, 10.6], [2.031, 0.919, 1.064], [1.833, 1.995, 3.34], [7.518, 9.877, 6.28], [8.401, 10.322, 3.899], [4.01, 5.261, 1.599], [1.817, 5.648, 2.727], [8.538, 6.743, 8.692], [4.532, 0.875, 0.125], [8.589, 3.479, 1.676], [4.091, 6.717, 3.759], [4.53, 9.232, 3.39], [1.197, 9.948, 8.436], [6.315, 2.982, 4.06], [10.948, 5.014, 9.725], [2.27, 4.515, 11.066], [6.706, 11.205, 10.78], [10.707, 4.483, 7.048], [5.574, 6.298, 9.669], [5.903, 8.476, 7.886], [3.293, 10.031, 1.222], [7.268, 4.476, 10.931], [1.2, 7.136, 10.266], [4.684, 3.508, 6.571], [9.375, 1.795, 7.817], [7.35, 4.042, 6.36], [1.694, 5.708, 8.118], [8.699, 4.328, 4.162], [6.624, 2.125, 0.544], [1.828, 7.499, 6.332], [8.563, 8.433, 2.06], [3.367, 0.102, 3.455], [4.707, 4.046, 10.94], [0.293, 4.787, 4.716], [6.044, 0.12, 1.952], [6.166, 3.922, 8.696], [0.659, 2.975, 1.439], [9.023, 2.524, 10.602], [10.503, 5.197, 2.419], [1.827, 3.344, 6.23], [10.86, 2.31, 5.586], [3.493, 4.174, 4.083], [0.426, 7.887, 1.34], [0.099, 7.244, 3.802], [0.554, 9.682, 10.858], [9.098, 10.921, 1.202], [6.328, 7.562, 2.734], [0.25, 0.549, 9.82], [5.832, 5.935, 7.104], [9.278, 9.226, 8.745], [5.803, 8.064, 5.34], [8.067, 5.983, 2.053], [4.998, 10.488, 6.107], [3.581, 1.938, 5.097], [3.206, 5.419, 6.19], [3.689, 7.11, 7.983]], "P": [[7.857, 7.312, 2.837], [1.872, 2.258, 1.818], [2.583, 6.471, 7.082], [9.545, 7.802, 9.057], [1.094, 10.645, 9.726], [6.087, 0.634, 0.556], [2.571, 1.047, 4.427], [3.485, 4.279, 0.516]], "Si": [[9.147, 9.997, 2.45], [9.607, 1.5, 6.275], [5.936, 4.33, 7.114], [3.201, 0.011, 0.299], [7.605, 3.295, 4.872], [3.327, 3.716, 5.662], [3.364, 5.446, 3.134], [5.202, 7.867, 3.888], [5.982, 9.317, 6.443], [7.917, 3.084, 0.265], [3.219, 9.909, 2.832], [5.927, 4.762, 10.079], [8.914, 9.969, 5.463], [0.223, 8.099, 11.102], [5.315, 7.017, 8.192], [0.248, 3.71, 5.971], [0.415, 8.513, 2.826], [0.358, 5.674, 3.399], [8.974, 4.71, 2.605], [0.499, 6.17, 9.132]], "Sr": [[9.628, 6.473, 6.044], [8.92, 4.054, 8.609], [6.051, 0.571, 4.352], [8.996, 0.003, 10.042], [0.215, 2.9, 10.421], [0.721, 9.641, 6.189]]}}, "run_times": ["melt and quench on the learned potential PET-MAD-S 1.6 (with VASP's single points, to correct its pressure), 6 runs (98 to 100 atoms): 4,084 to 10,795 s each on 4 vCPUs (AMD EPYC, Intel Xeon).", "r²SCAN+rVV10 relaxation in VASP, 6 runs (98 to 100 atoms): 419 to 1,974 s each on 16 vCPUs (AMD EPYC, Intel Xeon).", "r²SCAN response to a field in VASP, 4 runs (98 to 100 atoms): 1,493 to 2,722 s each on 16 vCPUs (AMD EPYC, Intel Xeon).", "r²SCAN response to a field in VASP (again, by damped steps, as the Born charges had missed their sum rule), 4 runs (98 to 100 atoms): 971 to 3,324 s each on 16 vCPUs (AMD EPYC, Intel Xeon).", "r²SCAN+rVV10 force constants in VASP, 4 runs (98 to 100 atoms): 445 to 731 s each on 16 vCPUs (AMD EPYC, Intel Xeon).", "r²SCAN+rVV10 elastic constants in VASP, 6 runs (98 to 100 atoms): 841 to 1,601 s each on 16 vCPUs (AMD EPYC, Intel Xeon).", "HSE06 levels in VASP, 4 runs (98 to 100 atoms): 143 to 231 s each on 16 vCPUs (AMD EPYC, Intel Xeon).", "r²SCAN optical spectrum in VASP, 4 runs (98 to 100 atoms): 611 to 841 s each on 16 vCPUs (AMD EPYC)."]}